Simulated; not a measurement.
{"formula": "EuZnGeS4", "space_group": "Fddd", "property": "relaxed structure and ground state", "method": {"name": "PBE+D3", "program": "dft", "in_general": "The crystal is relaxed with density functional theory in a plane-wave PAW code, using PBE+D3, with spin. That is PBE, a GGA functional, with the D3(BJ) correction for dispersion forces. DFT starts from a learned potential's guess (PET-MAD or PET-OMat) where that lies near the starting structure, and from the starting structure too where the guess goes far. A few collinear magnetic orders are tried wherever a moment survives, and the relaxation keeps the starting symmetry unless such an order lowers it. All this is at 0 K, for perfectly ordered crystals, without zero-point energy, spin–orbit coupling or a Hubbard U.", "caveats": ["The ground state's runs didn't search the filling of the open d or f shell, so a state of lower energy, perhaps with a gap, may have been missed.", "Its measured Zn–S and Ge–S bonds are about equally long, so Zn and Ge are probably mixed in the real crystal. Here they are ordered."]}, "caution": "Some of these results are doubtful; see the notes after them.", "values": {"volume_Å3_per_atom": 21.85, "density_g_per_cm3": 4.54, "formation_energy_eV_per_atom": -1.014, "band_gap_eV": 0.0, "magnetic_order": "antiferromagnetic", "net_spin_moment_μB_per_formula_unit": 0.0, "largest_atomic_spin_moment_μB": 6.7}, "structure": {"origin_choice": 2, "cell": {"a": 12.101, "b": 20.121, "c": 20.103}, "sites": [["Eu", "8a", 0.125, 0.125, 0.125], ["Eu", "8b", 0.125, 0.125, 0.625], ["Eu", "16g", 0.125, 0.125, 0.3709], ["Zn", "32h", 0.0855, 0.2975, 0.2462], ["Ge", "32h", 0.1317, 0.2593, 0.7539], ["S", "32h", 0.0094, -0.0016, 0.9086], ["S", "32h", 0.008, 0.251, 0.665], ["S", "32h", 0.0005, 0.3433, 0.4999], ["S", "32h", 0.0153, 0.0833, 0.7509]], "relaxed_in": "PBE+D3", "starting_structure": "a measured one from the Crystallography Open Database", "before_relaxation": {"space_group": "Fddd", "origin_choice": 2, "cell": {"a": 12.234, "b": 20.398, "c": 20.682}, "sites": [["Eu", "8a", 0.125, 0.125, 0.125], ["Eu", "8b", 0.125, 0.125, 0.625], ["Eu", "16g", 0.125, 0.125, 0.3732], ["Zn", "32h", 0.0862, 0.3041, 0.2498], ["Ge", "32h", 0.1241, 0.2625, 0.7505], ["S", "32h", 0.0007, 0, 0.9167], ["S", "32h", 0.0013, 0.2503, 0.667], ["S", "32h", 0.0044, 0.345, 0.4991], ["S", "32h", 0.0149, 0.0794, 0.7512]]}}, "measured": ["Measured at 296 K: a = 12.234 Å, b = 20.398 Å and c = 20.682 Å (Chi et al., RSC Advances, 2017; COD 7227463). The relaxed volume is 5.2% smaller. In the measured cell, the relaxed fractional coordinates put every atom within 0.21 Å of its measured place. One Zn atom's 4 nearest S in the measured crystal lie at a mean of 2.28 Å, and in the relaxed one the same atoms lie at a mean of 2.34 Å. Either the calculation or the measurement may be at fault, since published coordinates are often much less sure than the cell."], "notes_on_the_results": {"notes": ["Relaxed EuZnGeS₄: space group Fddd, 56 atoms in the primitive cell, 21.85 Å³ per atom, 4.54 g/cm³", "Neighbours: Eu1 and Eu3 have 8 S at 2.94 to 3.10 Å. Eu2 has 8 S (4 at 2.98 and 4 at 3.01 Å). Zn has 4 S at 2.29 to 2.43 Å [ZnS₄, with angles of 97 to 128°]. Ge has 4 S at 2.21 to 2.36 Å [GeS₄ tetrahedron, angles 94 to 124°]. S1 has 2 Zn at 2.31 and 2.32 Å (75° apart) and 2 Eu at 2.97 and 3.04 Å. S2 has 2 Ge at 2.34 and 2.36 Å (86° apart) and 2 Eu at 3.01 and 3.10 Å. S3 and S4 have 1 Ge at 2.21 to 2.24 Å, 1 Zn at 2.29 to 2.43 Å (Ge–S–Zn 105 to 115°) and 2 Eu at 2.94 to 3.02 Å. The shortest Zn–Zn distance is 2.82 Å, Ge–Ge 3.21 Å, Zn–Ge 3.61 Å, Eu–Ge 3.69 Å and Eu–Zn 3.80 Å.", "DFT ends in this structure both from the starting structure and from a learned potential's guess.", "Formation energy: −1.014 eV per atom, from bcc Eu (space group Im-3m, antiferromagnetic in PBE+D3), hcp Zn (space group P6_3/mmc), Ge (space group Fd-3m) and orthorhombic S₈ (space group Fddd).", "Magnetism: undecided, since the lowest states are too close to rank with confidence. One has a net moment of 1.7 μB per formula unit, and the results here are for another, which is antiferromagnetic, with no net moment. Spins are opposed in all of the Eu1–Eu3 pairs at 4.94 Å and in none of the Eu2–Eu3 pairs at 5.11 Å. The pairs that S bridges at over 140° are Eu–S–Eu at 5.87 Å (148 to 155°), half opposed. The moments within atomic spheres, whose radii are about 0.4 of each atom's shortest bond and so grow with it, are Eu1 ±6.64, Eu2 ±6.70, Eu3 ±6.66 μB.", "This is the lowest state found from 46 collinear starts. On the structure relaxed from parallel spins, rougher runs with fewer k-points give the states these energies in meV per Eu, by the share of pairs that are opposed: this order (all of Eu1–Eu3 at 4.94 Å, none of Eu2–Eu3 at 5.11 Å, none of Eu1–Eu3 at 5.87 Å and all of Eu2–Eu3 at 5.87 Å), −4.3; all of Eu1–Eu3 at 4.94 Å, all of Eu2–Eu3 at 5.11 Å, none of Eu1–Eu3 at 5.87 Å and none of Eu2–Eu3 at 5.87 Å, −4.1; all of Eu1–Eu3 at 4.94 Å, all of Eu2–Eu3 at 5.11 Å, half of Eu1–Eu3 at 5.87 Å and half of Eu2–Eu3 at 5.87 Å, −4.0; all of Eu1–Eu3 at 4.94 Å, all of Eu2–Eu3 at 5.11 Å, all of Eu1–Eu3 at 5.87 Å and all of Eu2–Eu3 at 5.87 Å, −3.6; parallel, 0. With the full k-points, and relaxed only where that promised a gain, this state lies 3.9 meV per Eu below parallel spins. Relaxing this order promised next to no gain, so its structure is the one to which the parallel start relaxed. The list leaves out further states, from −4.0 up.", "Band gap (PBE+D3): none, or under 0.05 eV, as the valence and conduction bands touch or nearly do. The density of states at the Fermi level, averaged over about 0.1 eV, is 0.71 per eV per atom. But PBE puts europium's filled 4f states too high, which often closes a gap. The electrons here nearly fill whole bands, so the real crystal may well be a semiconductor."], "on_the_method": {"caveats": ["The density of states at the Fermi level, averaged over about 0.1 eV, is 0.71 per eV per atom. But PBE puts europium's filled 4f states too high, which often closes a gap."]}}, "run_times": {"this_calculation": ["The learned potential PET-OMat, first guess at the structure, which DFT may not use (56 atoms): 8 s on 4 vCPUs (Intel Xeon).", "PBE+D3 single point, 55 runs (spin-polarised): from 21 s (56 atoms, 2×2×2 k-mesh) to 5.6 min (56 atoms, 72 k-points) on 16 vCPUs, summing to 59 min.", "PBE+D3 relaxation, 2 runs (56 atoms, spin-polarised, 6 steps): 69 s (16 k-points) and 1.8 min (32 k-points) on 16 vCPUs.", "PBE+D3 single point with band energies (56 atoms, 72 k-points, bands at 46 k-points, spin-polarised): 8.2 min on 16 vCPUs (Intel Xeon).", "s-dftd3, D3 dispersion energies at several volumes (56 atoms): 1 s on 4 vCPUs (AMD EPYC).", "Together these used 19 vCPU-hours."]}}